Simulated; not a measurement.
{"formula": "KCuZnS2", "space_group": "Cmme", "property": "effective masses", "method": {"name": "r²SCAN without spin–orbit coupling or phonons, as the bare bands' conductivity masses, averaged over each edge's carriers at 300 K", "program": "The DFT code and BoltzTraP2 26.3.1", "known_error": "In our tests against HSE06 with spin–orbit coupling, r²SCAN's mean masses were 8% off for the electrons of 12 semiconductors and 13% off for the holes of nine, which were mostly too light."}, "notes": ["A carrier's mass is the harmonic mean over directions.", "The distance to the next band is the least at one k-point, among the states within 0.1 eV of the edge.", "Coordinates of k are in the reciprocal axes of the conventional cell.", "The remaining notes are on the crystal's structure and ground state.", "r²SCAN puts Cu's and Ag's filled d levels too high, so such a compound's gap is typically 0.6 to 1.1 eV too narrow, and can close."], "caution": "Some of these results are doubtful; see the notes after them.", "values": {"electron_mass_mₑ": 0.43, "electron_masses_by_direction_mₑ": {"along c": 0.37, "along a": 0.39, "along b": 0.61}, "electron_density_of_states_mass_mₑ": 0.46, "effective_density_of_conduction_states_at_300_K_per_cm3": 7.7e+18, "conduction_bottom_at": "zone-boundary point k = (0, 1, 0)", "distance_to_the_next_conduction_band_eV": 0.14, "hole_mass_mₑ": 1.5, "hole_masses_by_direction_mₑ": {"along a": 0.66, "along b": 3.5, "along c": 3.7}, "hole_density_of_states_mass_mₑ": 2.7, "effective_density_of_valence_states_at_300_K_per_cm3": 1.1e+20, "valence_top_at": "Γ", "distance_to_the_next_valence_band_eV": 0.34}, "structure": {"cell": {"a": 5.87, "b": 13.201, "c": 5.694}, "sites": [["K", "4g", 0, 0.25, 0.2426], ["Cu", "4c", 0, 0, 0], ["Zn", "4b", 0.25, 0, 0.5], ["S", "8m", 0, 0.1068, 0.7167]], "relaxed_in": "r²SCAN", "starting_structure": "a calculated one from the Alexandria database"}, "ground_state": {"method": "r²SCAN", "program": "dft", "energy_above_hull_meV_per_atom": 29, "magnetic_order": "none"}, "notes_on_the_results": {"notes": ["HSE06 puts the valence top at zone-boundary point k = (0, 0, 0.5), so the holes' masses may differ from these."]}, "run_times": {"this_property": ["r²SCAN single point with band energies, 2 runs (10 atoms, 48 k-points): 16 s (bands at 82 k-points) and 21 s (bands at 58 k-points) on 4 vCPUs (Intel Xeon).", "r²SCAN single point with band energies, 4 runs (10 atoms, 48 k-points): from 6 s to 16 s (both of those: bands at 320 k-points) on 16 vCPUs, summing to 48 s.", "BoltzTraP2, band interpolation and Boltzmann transport (10 atoms, 5 bands, 598 irreducible k-points): 18 s on 4 vCPUs (AMD EPYC).", "Together these used 16 vCPU-minutes."]}}